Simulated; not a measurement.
{"material": "amorphous Sb₂₃Ge₆In₆Te₆₅", "family": "selector and phase-change alloys", "design": {"base": "Te", "second": "Ge", "second_percent": 6, "third": "Sb", "third_percent": 23, "fourth": "In", "fourth_percent": 6}, "nominal_atomic_percent": {"Ge": 6.0, "In": 6.0, "Sb": 23.0, "Te": 65.0}, "method": "One cell of this glass, which learned potentials quenched from the melt and DFT then relaxed. One cell's values scatter about the glass's. The melts were cooled under a load, which was chosen to bring six trial glasses near their measured densities. So fast a quench leaves more disorder than a real glass has, and the composition may really crystallise or unmix. VASP then calculated the cells in r²SCAN+rVV10 at one k-point, without spin. A cell counts as relaxed if no force is over 0.15 eV/Å. A learned potential proposes how the ions follow a strain or a field, and directions in which it slides are pinned. That can leave one cell's modulus a fifth too high. The moduli are Voigt's averages, an upper bound. Neighbours are counted within 0.4 Å of the sum of their covalent radii but not across four-membered rings, and their means are over the atoms. The mean bond length averages each kind of bond's median. The formation energy is from the elements' crystals and molecules, whose runs had their own cutoff and k-meshes, with no correction. The electrons' responses are plain r²SCAN's. The spectrum is of independent electrons on a finer mesh, with the empty bands raised by HSE06's shift. Tauc's line is fitted where α is 100,000 to 400,000 per cm. The index is at 1550 nm, from that spectrum alone. The index leaves out the defects' absorption, below the Tauc gap or under 0.25 eV in r²SCAN. A nearly gapless cell's index can be a fifth from the others'.", "check_against_measurements": {"summary": "Against measurements on chalcogenide films and glasses, this method's mean error, and its root-mean-square error in a change, were: density 3% low and 4% (32 cases, and 1 with no value); Young's modulus 14% low and 20% (32 cases); index 7% high and 11% (18 cases); dielectric constant κ 4% high and 24% (8 cases, and 2 with no value); Tauc gap 22% low and 29% (27 cases). Over amorphous materials of all sorts, they were 1% high and 2% for 50 bond lengths, and 1% high and 13% for 53 coordination numbers. Between like materials the Tauc gap did no better than predicting no change. There were too few cases to judge dielectric constant κ. No formation energy or thermal conductivity was compared.", "properties": {"density": {"bar": "met", "least_change_taken_as_resolved": "10%"}, "Young's modulus": {"bar": "missed, with an error in a change of 20%, against a bar of 13% and 44% for predicting no change", "least_change_taken_as_resolved": "22%"}, "refractive index": {"bar": "missed, with an error in a change of 11%, against a bar of 3.5% and 22% for predicting no change", "least_change_taken_as_resolved": "13%"}, "mean bond length": {"bar": "missed, with an error in a change of 2.7% among films, against a bar of 2% and 22% for predicting no change", "least_change_taken_as_resolved": "4%"}, "mean coordination number": {"bar": "missed, with an error in a change of 13% (15% among films), against a bar of 10% and 69% for predicting no change", "least_change_taken_as_resolved": "17%"}}, "failed": {"Tauc gap, between like materials": "an error in a change of 29%, against a bar of 9% and 24% for predicting no change"}}, "atoms_in_the_cell": {"Ge": 6, "In": 6, "Sb": 24, "Te": 67}, "density_g_per_cm3": 5.777, "youngs_modulus_gpa": 22.833, "mean_coordination": 2.757, "mean_bond_length_angstrom": 2.868, "formation_energy_ev_per_atom": -0.039, "refractive_index": 4.733, "tauc_gap_ev": 0.752, "bulk_modulus_gpa": 16.968, "shear_modulus_gpa": 8.949, "hse06_gap_between_levels_at_gamma_ev": 0.769, "failures": ["It gave no response to a field. The electrons didn't reach self-consistency."], "structure_from_the_learned_potential": {"cubic_cell_side_angstrom": 15.111, "positions_angstrom": {"Ge": [[8.112, 7.137, 1.064], [4.608, 4.705, 11.088], [12.403, 5.856, 10.761], [2.036, 6.208, 1.063], [7.566, 8.74, 4.7], [11.742, 13.149, 10.496]], "In": [[9.369, 2.368, 7.214], [5.104, 12.18, 14.44], [5.159, 4.546, 1.084], [2.269, 12.676, 3.893], [11.777, 9.548, 9.196], [1.054, 4.952, 12.162]], "Sb": [[4.287, 5.944, 7.684], [11.385, 2.098, 12.124], [9.266, 2.712, 0.475], [4.718, 13.103, 7.089], [1.424, 5.546, 4.813], [7.871, 14.088, 9.387], [7.106, 2.851, 4.053], [9.194, 7.07, 12.155], [8.023, 6.938, 8.322], [0.315, 1.329, 4.48], [4.701, 1.339, 10.32], [3.279, 0.639, 1.433], [14.723, 12.744, 6.747], [3.742, 9.159, 11.948], [4.769, 8.756, 1.622], [11.213, 2.074, 4.009], [0.15, 11.326, 10.203], [0.907, 14.62, 13.393], [9.766, 13.841, 13.9], [13.137, 1.231, 0.671], [13.149, 11.676, 15.059], [13.225, 1.734, 7.844], [8.707, 10.993, 1.698], [12.533, 7.065, 1.745]], "Te": [[9.063, 9.15, 9.827], [4.87, 14.091, 3.263], [4.127, 4.756, 5.159], [6.364, 2.028, 0.994], [0.789, 1.99, 14.711], [14.521, 14.108, 9.65], [1.214, 7.502, 11.053], [12.677, 14.731, 13.066], [14.471, 11.254, 4.287], [3.262, 3.476, 13.002], [1.701, 7.018, 7.288], [14.986, 5.856, 14.725], [12.803, 10.816, 11.598], [6.015, 10.924, 12.137], [13.066, 15.053, 5.58], [13.098, 7.182, 8.654], [6.082, 8.475, 6.905], [4.051, 6.686, 14.579], [3.113, 10.915, 0.76], [5.955, 10.689, 3.646], [2.51, 3.923, 2.155], [12.029, 3.569, 14.577], [10.546, 10.719, 14.575], [2.886, 3.99, 9.243], [10.392, 12.219, 3.815], [5.698, 0.662, 7.761], [10.758, 0.799, 9.15], [7.291, 4.182, 6.771], [9.254, 12.396, 11.404], [1.325, 0.643, 10.801], [10.029, 8.162, 2.575], [0.97, 14.101, 1.811], [9.629, 4.222, 3.052], [14.226, 9.391, 1.284], [8.222, 5.283, 14.365], [13.662, 3.193, 2.846], [7.155, 9.092, 14.718], [2.115, 8.002, 2.972], [11.408, 8.775, 5.646], [6.728, 3.287, 10.706], [3.372, 10.399, 5.25], [6.931, 11.688, 8.26], [10.396, 0.296, 1.65], [11.746, 12.045, 7.901], [9.971, 4.811, 10.529], [9.627, 6.59, 6.012], [4.188, 1.447, 4.475], [0.719, 9.978, 6.536], [0.683, 3.194, 6.572], [3.435, 9.842, 9.212], [0.371, 8.542, 13.644], [8.55, 0.601, 5.115], [11.938, 7.334, 12.887], [13.98, 3.744, 10.824], [9.135, 10.635, 5.906], [12.882, 13.119, 2.376], [6.078, 14.302, 11.516], [5.689, 7.075, 11.098], [7.372, 13.398, 0.571], [11.759, 3.794, 6.571], [3.783, 14.707, 13.847], [13.336, 6.734, 4.376], [8.738, 1.258, 12.895], [6.513, 6.239, 2.961], [1.878, 14.41, 6.182], [3.162, 12.565, 9.444], [1.492, 11.292, 12.68]]}}, "structure_relaxed_by_dft": {"cubic_cell_side_angstrom": 15.355, "positions_angstrom": {"Ge": [[8.216, 7.407, 1.337], [4.773, 4.888, 11.3], [12.538, 5.956, 11.011], [2.101, 6.137, 1.082], [8.339, 9.02, 5.041], [11.983, 13.36, 10.672]], "In": [[9.357, 2.431, 7.357], [5.146, 12.32, 14.732], [5.5, 4.782, 1.266], [2.762, 13.086, 3.902], [11.697, 9.627, 9.488], [1.267, 5.032, 11.448]], "Sb": [[3.676, 6.526, 7.793], [11.491, 2.087, 12.251], [9.343, 2.805, 0.527], [4.733, 13.36, 7.301], [1.347, 5.398, 4.766], [7.992, 14.252, 9.601], [7.03, 2.998, 4.344], [9.296, 7.137, 12.452], [8.35, 6.935, 8.329], [0.158, 1.269, 4.489], [4.912, 1.333, 10.708], [2.887, 0.609, 1.309], [15.062, 12.909, 6.806], [3.812, 9.292, 12.1], [4.69, 8.863, 1.793], [11.166, 2.017, 4.039], [0.205, 11.435, 10.252], [1.063, 14.81, 13.463], [9.945, 14.066, 14.074], [13.291, 1.281, 0.654], [13.263, 11.616, 0.124], [13.235, 1.857, 7.882], [8.634, 11.158, 1.595], [12.559, 6.992, 1.654]], "Te": [[9.017, 9.156, 10.147], [5.065, 14.631, 3.189], [4.072, 5.049, 5.425], [6.46, 2.166, 1.048], [0.853, 1.948, 14.793], [14.816, 14.25, 9.789], [1.129, 7.795, 11.157], [12.737, 14.866, 12.997], [14.887, 10.984, 4.616], [3.212, 3.967, 13.204], [0.991, 6.923, 7.172], [15.318, 5.893, 14.92], [13.042, 10.993, 11.666], [6.135, 11.022, 12.493], [13.235, 15.304, 5.69], [13.078, 7.274, 8.881], [6.455, 8.405, 6.839], [4.208, 6.907, 15.018], [3.15, 11.031, 0.79], [6.566, 11.163, 4.029], [2.826, 3.908, 2.241], [12.229, 3.551, 14.678], [10.66, 10.913, 14.769], [3.128, 4.15, 9.32], [10.356, 12.671, 3.63], [5.702, 0.646, 8.086], [10.804, 0.778, 9.159], [7.158, 4.12, 7.104], [9.477, 12.596, 11.595], [1.603, 0.368, 10.812], [10.302, 8.47, 2.595], [0.884, 14.025, 1.969], [9.736, 4.274, 3.084], [14.312, 9.261, 1.303], [8.394, 5.508, 14.907], [13.78, 3.121, 2.824], [7.173, 9.215, 15.051], [2.102, 7.978, 2.958], [12.589, 9.169, 5.603], [6.844, 3.349, 11.224], [3.828, 10.792, 5.245], [7.019, 11.753, 8.454], [10.62, 0.33, 1.587], [11.632, 11.74, 7.576], [10.137, 4.847, 10.874], [10.228, 7.247, 6.205], [4.313, 1.542, 4.666], [1.275, 10.456, 6.823], [0.519, 3.17, 6.534], [3.96, 9.952, 9.348], [0.29, 8.467, 13.92], [8.566, 0.714, 5.162], [12.068, 7.49, 13.114], [14.132, 3.838, 10.874], [8.954, 11.616, 6.172], [12.956, 12.877, 2.665], [6.166, 14.414, 11.717], [5.822, 7.226, 11.058], [7.436, 13.577, 0.534], [11.732, 3.845, 6.527], [3.86, 14.917, 14.141], [13.56, 6.817, 4.315], [8.897, 1.245, 13.089], [6.652, 6.466, 3.26], [1.936, 14.66, 6.238], [3.297, 12.65, 9.659], [1.615, 11.459, 12.652]]}}, "run_times": ["melt and quench on a learned NEP in LAMMPS, and an anneal on PET-MAD-S 1.6, 6 runs (97 to 103 atoms): 993 to 1,352 s each on 4 vCPUs (AMD EPYC).", "r²SCAN+rVV10 relaxation in VASP, 6 runs (97 to 103 atoms): 611 to 2,704 s each on 16 vCPUs (AMD EPYC, Intel Xeon).", "r²SCAN response to a field in VASP, 3 runs (97 to 103 atoms): 3,047 to 6,725 s each on 16 vCPUs (AMD EPYC, Intel Xeon).", "r²SCAN+rVV10 elastic constants in VASP, 6 runs (97 to 103 atoms): 1,007 to 2,270 s each on 16 vCPUs (AMD EPYC, Intel Xeon).", "HSE06 levels in VASP, 4 runs (97 to 103 atoms): 184 to 245 s each on 16 vCPUs (AMD EPYC, Intel Xeon).", "r²SCAN optical spectrum in VASP, 4 runs (97 to 103 atoms): 509 to 975 s each on 16 vCPUs (AMD EPYC, Intel Xeon).", "r²SCAN+rVV10 force constants in VASP (103 atoms): 616 s on 16 vCPUs (AMD EPYC).", "r²SCAN response to a field in VASP, with no result: 9,258 s on 16 vCPUs (AMD EPYC)."]}